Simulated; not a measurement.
{"formula": "Ni5Ga2Al", "space_group": "I4/mmm", "property": "relaxed structure and formation energy", "method": {"name": "r²SCAN", "program": "dft", "known_error": "On alloys and other crystals with few anions or none in our tests, it missed measured formation enthalpies by 0.05 eV per atom and volumes by 1.5% on average. Its competing phases and elements may have used any of our builds. Put on one zero, their energies agreed within 0.13 meV per atom in nine of ten, but about one magnetic run in fifty ended in another state."}, "notes": ["A learned potential took the relaxation's first steps, and DFT finished it. No distortion of lower symmetry was looked for, except any that an order of spins or orbitals brings, so the crystal may be unstable against one.", "The hull is built from a list of measured and predicted phases of these elements, in the same method. Most of those were relaxed by a learned potential and then loosely by DFT, which in a few left the potential's cell as it was.", "In our tests the cohesive energies of 22 transition metals missed by 0.4 eV per atom on average, and a compound carries its elements' errors in proportion.", "The states at the Fermi level are averaged over about 0.1 eV.", "A label such as Ni1 counts that element's sites, in the structure's order.", "The formation energy is relative to ferromagnetic fcc Ni, α-Ga and fcc Al."], "structure": {"cell": {"a": 3.718, "c": 13.259}, "sites": [["Ni", "2a", 0, 0, 0], ["Ni", "8g", 0, 0.5, 0.1258], ["Ga", "4e", 0, 0, 0.2463], ["Al", "2b", 0, 0, 0.5]], "relaxed_in": "r²SCAN", "before_relaxation": {"source": "a calculated one from the Alexandria database", "space_group": "I4/mmm", "cell": {"a": 3.806, "c": 13.123}, "sites": [["Ni", "2a", 0, 0, 0], ["Ni", "8g", 0, 0.5, 0.1254], ["Ga", "4e", 0, 0, 0.2461], ["Al", "2b", 0, 0, 0.5]]}}, "values": {"formation_energy_eV_per_atom": -0.373, "energy_above_hull_meV_per_atom": 58, "cohesive_energy_eV_per_atom": 4.44, "band_gap_eV": 0.0, "states_at_fermi_level_per_eV_per_atom": 0.5, "unenhanced_sommerfeld_coefficient_mJ_per_K2_per_mol_of_atoms": 1.19, "density_g_per_cm3": 8.33, "volume_Å3_per_atom": 11.45, "magnetic_order": "none", "dimensions_of_bonding": 3, "is_polar": false, "nearest_neighbours_Å": {"Ni–Ga": 2.45, "Ni–Al": 2.5, "Ni–Ni": 2.5}, "neighbours": {"Ni1": "8 Ni at 2.50 Å and 4 Al at 2.63 Å [cuboctahedron]", "Ni2": "4 Ga (2 at 2.45 and 2 at 2.52 Å), 6 Ni (2 at 2.50 and 4 at 2.63 Å) and 2 Al at 2.50 Å [cuboctahedron]", "Ga": "8 Ni (4 at 2.45 and 4 at 2.52 Å) and 4 Ga at 2.63 Å [cuboctahedron]", "Al": "12 Ni (8 at 2.50 and 4 at 2.63 Å) [cuboctahedron]"}, "shortest_distances_of_other_pairs_Å": {"Ga–Al": 3.36, "Al–Al": 3.72}, "lowest_mixture_of_other_formulas": [{"formula": "Ni5Ga3", "space_group": "Cmmm", "share_of_atoms": 0.5, "formation_energy_eV_per_atom": -0.359, "structure_is_from": "the Materials Project"}, {"formula": "Ni5GaAl2", "space_group": "Cmmm", "share_of_atoms": 0.5, "formation_energy_eV_per_atom": -0.502, "structure_is_from": "OQMD"}], "energy_above_that_mixture_meV_per_atom": 58}, "notes_on_the_results": {"notes": ["Another structure of this formula, one from OQMD in space group Cmmm, lies 45 meV per atom below the crystal. That structure has a formation energy of −0.418 eV per atom and 11.4 Å³ per atom, and is listed with 8 atoms in its primitive cell. On its own mesh of k-points, that structure's gap is zero in r²SCAN.", "No lower state came from starting with parallel spins."]}, "run_times": {"relaxation_and_ground_state": ["The learned potential PET-OMat, first guess at the structure, which DFT may not use (8 atoms): 7 s on 4 vCPUs (AMD EPYC).", "r²SCAN single point, 5 runs (8 atoms): from 7 s (400 k-points, light settings) to 12 s (400 k-points, spin-polarised, light settings) on 4 vCPUs, summing to 48 s.", "r²SCAN relaxation (8 atoms, 400 k-points, 6 steps): 13 s on 4 vCPUs (AMD EPYC).", "r²SCAN single point with band energies (8 atoms, 512 k-points, bands at 223 k-points): 17 s on 4 vCPUs (AMD EPYC).", "Together these used 5.7 vCPU-minutes."]}}